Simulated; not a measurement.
{"formula": "Tl3Ce2PaS6", "space_group": "C2/m", "property": "magnetic ground state among collinear orders", "method": {"name": "r²SCAN+rVV10", "program": "dft", "known_error": "On compounds of Ce, Yb and the actinides in our tests, it told rightly whether a magnet has a net moment or is an antiferromagnet in 29 of 41, and gave moments to 30 of 43 that have no magnetic order. Its competing phases and elements may have used any of our builds. Put on one zero, their energies agreed within 0.13 meV per atom in nine of ten, but about one magnetic run in fifty ended in another state."}, "notes": ["The moments are spins alone, and a site's is that within a sphere whose radius is about 0.4 of its atom's shortest bond.", "The values with spin–orbit coupling rest on a further run, with no atom moved and the spins started along c. All the others leave it out. A small change in Ce's spin doesn't show that the coupling matters little.", "The polarisation is averaged over about 0.1 eV.", "Few compounds of Pa have been made, so a missing competing phase is likelier than usual.", "r²SCAN leaves the 4f electron of trivalent Ce at the Fermi level, which can make an insulator a metal. A partly filled 4f shell has several states in r²SCAN, and a calculation can end in one that is up to 0.1 eV per atom above the lowest.", "A partly filled 5f shell has several states in r²SCAN, and a calculation can end in one that is up to 0.1 eV per atom above the lowest, with another gap and another ranking of the magnetic orders.", "The moments on protactinium are the spins alone, without the orbital moment, which opposes the spin and is usually as large or larger. The real moments on protactinium, and their order, may be quite different, or they may vanish.", "r²SCAN+rVV10 can give a metal moments that are too large, or that the real one lacks, and can choose the wrong order.", "The moment on Ce is the spin alone, without the orbital moment, which opposes the spin and is usually larger."], "caution": "Some of these results are doubtful; see the notes after them.", "values": {"magnetic_order": "ferromagnetic", "kind_of_order_is_decided_in_this_method": false, "net_moment_μB_per_formula_unit": 4.0, "magnetisation_T": 0.14, "site_moments_μB": {"Ce": 1.11, "Pa": 1.12}, "spin_polarisation_at_fermi_level_percent": 100, "whole_band_gap_of_the_insulating_spin_eV": 2.41, "with_spin_orbit": {"sizes_of_spin_moments_μB": {"Ce": 1.09, "Pa": 0.95}, "net_spin_moment_μB_per_formula_unit": 3.81}, "without_it_on_the_same_k_points": {"sizes_of_spin_moments_μB": {"Ce": 1.11, "Pa": 1.12}, "net_spin_moment_μB_per_formula_unit": 4.0}}, "structure": {"cell": {"a": 7.209, "b": 12.471, "c": 7.803, "beta": 107.86}, "sites": [["Tl", "2a", 0, 0, 0], ["Tl", "4g", 0, 0.3318, 0], ["Ce", "4h", 0, 0.1655, 0.5], ["Pa", "2d", 0, 0.5, 0.5], ["S", "4i", 0.2491, 0, 0.7075], ["S", "8j", 0.2282, 0.3389, 0.7031]], "relaxed_in": "r²SCAN+rVV10", "starting_structure": "a calculated one from the Alexandria database"}, "ground_state": {"method": "r²SCAN+rVV10", "program": "dft", "energy_above_hull_meV_per_atom": 95}, "notes_on_the_results": {"notes": ["By their coarse meshes of k-points, the list's energies can be several meV off.", "The magnetic order is undecided, since an order that lay near or below parallel spins in rougher runs has no final run on this structure. The values are for the lowest that has one.", "This is the lowest state found from 12 collinear starts. The list's distances and energies, per Ce or Pa atom, are from rougher runs with fewer k-points, on the structure to which parallel spins first relaxed. With the two compared states relaxed and with the full k-points, the best other state (spins opposed in all of the Pa–Pa pairs at 7.16 Å, half at 7.20 Å and half of Ce–Pa at 4.13 Å) lies 8.3 meV per Ce or Pa atom higher. The list leaves out further states, from −3.9 up.", "Parallel spins gain 19.3 meV per Ce or Pa atom by a distortion that changes the crystal's symmetry, to which an opposed order led. Much of that gain may come from another filling of the f orbitals, and not from the atoms' moves.", "A distortion to a lower symmetry shifts atoms by up to 0.01 Å, which is averaged out in the structure that is given.", "Another order, which lay 3.9 meV per Ce or Pa atom below parallel spins in the rougher runs, has no final run on this state's structure. So their lead may be smaller.", "It is a half-metal, with its gap in the minority spin. r²SCAN puts the filled 5f levels of protactinium too high and the empty ones too low, which can close a gap, and then makes its magnetic order and spin polarisation unreliable.", "Spin–orbit coupling takes the ground state's density of states at the Fermi level from 0.55 to 0.67 per eV per atom."]}}